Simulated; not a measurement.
{"formula": "Rb3KCu2Sb2", "space_group": "Pm", "property": "orbital make-up of the electronic states", "method": {"name": "r²SCAN+rVV10, with Löwdin's projections of the states", "program": "our DFT code", "known_error": "In our tests on 61 crystals, our DFT code and VASP agreed within 0.05 eV on a centre and 1 point on a share nine times in ten, but another choice of orbitals often changes a share by 10 to 60% of itself, and typically moves a centre by 0.1 eV, or by 0.3 for an early metal's d and 0.7 for a metal's p."}, "notes": ["Our DFT code projects the states on free atoms' orbitals, made orthogonal by Löwdin's method, and our own script averages over energy, so counts and shares are approximate.", "A shell's centre is the mean energy of the middle 80% of its filled states, over all its element's atoms, and its marks are the means around their 10% and 90% points. Its count includes its share of the bonds, so a formally empty shell has one too.", "The shares of the highest filled and the lowest empty state are means over any states that are degenerate with them. Those within 0.3 eV can differ, since a flatter band nearby can outweigh that state.", "These states are calculated without spin–orbit coupling, which would split Rb 4p and Sb 5p.", "The remaining notes are on the crystal's structure and ground state.", "The gap in r²SCAN+rVV10 is typically 20 to 30% too narrow, by our tests."], "caution": "Some of these results are doubtful; see the notes after them.", "structure": {"cell": {"a": 6.459, "b": 6.411, "c": 6.972, "beta": 108.09}, "sites": [["Rb", "1a", 0, 0, 0], ["Rb", "1a", 0.3469, 0, 0.6776], ["Rb", "1b", 0.0503, 0.5, 0.3326], ["K", "1b", 0.7116, 0.5, 0.6551], ["Cu", "2c", 0.5239, 0.246, 0.1709], ["Sb", "1a", 0.7591, 0, 0.4209], ["Sb", "1b", 0.3034, 0.5, 0.9189]], "relaxed_in": "r²SCAN+rVV10", "starting_structure": "a calculated one from the Open Quantum Materials Database"}, "values": {"filled_shells": {"Rb 4p": {"electrons_per_atom": 6.0, "centre_eV": -12.14, "lower_mark_eV": -12.4, "upper_mark_eV": -11.8}, "K 3p": {"electrons_per_atom": 6.0, "centre_eV": -14.91, "lower_mark_eV": -14.9, "upper_mark_eV": -14.9}, "Cu 3d": {"electrons_per_atom": 9.8, "centre_eV": -1.84, "lower_mark_eV": -2.5, "upper_mark_eV": -1.2}, "Sb 5s": {"electrons_per_atom": 1.7, "centre_eV": -8.35, "lower_mark_eV": -8.7, "upper_mark_eV": -6.1}, "Sb 5p": {"electrons_per_atom": 4.6, "centre_eV": -1.31, "lower_mark_eV": -3.0, "upper_mark_eV": -0.2}}, "shares_within_0.3_eV_of_the_valence_band_top_percent": {"Sb 5p": 68, "Cu 3d": 20, "the rest": 12}, "shares_within_0.3_eV_of_the_conduction_band_bottom_percent": {"Sb 5p": 7, "Cu 3d": 1, "Sb 5s": 1, "the rest": 92}, "shares_of_the_highest_filled_state_percent": {"Sb 5p": 71, "Cu 3d": 20, "the rest": 9}, "shares_of_the_lowest_empty_state_percent": {"Sb 5p": 4, "the rest": 96}}, "ground_state": {"method": "r²SCAN+rVV10", "program": "our DFT code", "energy_above_hull_meV_per_atom": 43, "magnetic_order": "none"}, "notes_on_the_results": {"notes": ["Energies are from the valence-band top, and states are counted down to −12 eV, or −17 for Rb 4p, K 3p, Sb 5s and Sb 5p. A shell may have gaps between its marks, so its centre is a mean and needn't be a level. Weight in a distant band can pull a mark far out, and the centre too.", "The highest energy at which Rb 4p holds most of the states is −11.79 eV, and the next band begins 2.90 eV above that. The highest energy at which K 3p holds most of the states is −14.89 eV, and the next band begins 2.40 eV above that.", "The rest of the states lies in shells that aren't named, such as most elements' outer s, or in no orbital, as between the atoms. At the conduction-band bottom it is so large that the named shells are a poor description. Most metals' empty p shells aren't projected on, so their neighbours' counts and shares take in part of that weight."]}, "run_times": {"this_property": ["Our DFT code, r²SCAN+rVV10 single point with density of states (8 atoms, 4×4×4 k-mesh, 9×9×9 k-mesh for the density of states): 46 s on 16 vCPUs (Intel Xeon)."]}}